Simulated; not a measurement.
{"material": "Cd(0001) on Li₂O(110) (antifluorite structure)", "family": "metal films on oxides and halides", "design": {"metal": "Cd(0001)", "substrate": "Li2O(110)"}, "interface": "Cd(0001) on Li₂O(110) (antifluorite structure)", "metal_structure": "hcp", "model": "A clean film on a clean face, at 0 K. It is strained to a common cell with at least six of its atoms to a layer, and never to a smaller one or a multiple of that, even where the two lattices match, so it usually meets the face at many different sites. The work of adhesion is the work to part them, or twice the metal's surface energy if that is less. The contact angle follows from it by the Young–Dupré equation.", "method": "r²SCAN+rVV10 with PAW at 450 eV, in the DFT code. The learned potential PET-MAD searched for the face's reconstruction and the film's placing, and DFT relaxed the lowest that it found, with the ceramic's lower half held and the film's outer layers rigid. There is no dipole correction. Each material's crystal and surface energy, and an insulator's band edges, were calculated once beforehand, and aren't among this design's timed runs.", "check_against_measurements": {"summary": "The work of adhesion was compared with published wetting, mostly read at second hand (Harding 1970, Ogino 1973, Li 1992, Gladkikh 2015, and others). Nearly all is of liquid drops, whose works were divided by 0.78, the median ratio of the liquids' measured tensions to the calculated surface energies. On 46 pairs, changes were 0.73 J/m² off, against 0.84 for predicting none, but changes of substrate alone were no better than predicting none, and Fe, Co and Ni on silica came out about 1 J/m² too low. So the least change is supported only for a change of metal. A single contact angle, fitted to all pairs, does better, at 0.60. Pairs that reacted in the laboratory were left out, though some are allowed here, such as Ti on MgO. The angle was not scored, and the height and the barrier are unchecked. Three pairs that were found later, on Y₂O₃ and BaTiO₃, were missed by 0.4 to 0.6 J/m², and leave those figures nearly as they are. Only 16 of the listed crystals were compared, so the rest are unchecked, as are films of Sb, Bi and compounds.", "properties": {"work of adhesion": {"bar": "missed, with an error in a change of 0.73 J/m² where at most 0.45 was allowed, and 73% of signs right where 80% were needed", "least_change_taken_as_resolved": "0.8 J/m²"}}, "failed": {"a work of adhesion's change between two substrates": "an error in a change of 0.68 J/m², against a bar of 0.45 and 0.60 for predicting no change"}}, "caution": "Some of these results are doubtful; see the notes after them.", "work_of_adhesion_J_per_m2": 0.75, "work_to_part_J_per_m2": 0.75, "work_to_part_before_sides_relax_J_per_m2": 1.03, "work_to_part_by_PET_MAD_J_per_m2": 0.57, "given_back_as_sides_relax_J_per_m2": {"film": 0.24, "ceramic": 0.04}, "contact_angle_degrees": 51, "metal_surface_energy_J_per_m2": 0.46, "ceramic_surface_energy_mean_of_both_faces_J_per_m2": 1.21, "first_layer_above_highest_ceramic_atom_angstrom": 2.62, "first_layer_to_nearest_ceramic_atom": {"Cd–Li": {"least_angstrom": 2.92, "mean_angstrom": 3.08, "film_atoms": 10, "film_atoms_near_the_least": 10, "near_means_within_angstrom": 0.35}, "Cd–O": {"least_angstrom": 2.38, "mean_angstrom": 3.27, "film_atoms": 10, "film_atoms_near_the_least": 5, "near_means_within_angstrom": 0.35}}, "in_the_top_angstrom_of_a_cell_of_the_bare_face": "2 Li and 1 O", "area_angstrom2": 73.6, "film_principal_strains": [0.0283, -0.0626], "angle_as_laid_between_film_shortest_in_plane_bond_and_face_shortest_repeat_degrees": 8.9, "k_mesh": [5, 2, 1], "electron_barrier_with_HSE06_edges_eV": 3.09, "ceramic_HSE06_gap_on_its_mesh_eV": 6.67, "barrier_range_over_the_middle_atoms_eV": 0.24, "barrier_definition": "The bulk's HSE06 conduction edge, lined up on the electrostatic potential at the slab's middle atoms, less the slab's r²SCAN+rVV10 Fermi level. The range is the span of those atoms' line-ups. That span is between single sites of a thin, relaxed slab, and isn't the mean's error. In 173 test designs the innermost atoms alone moved the mean by at most about 0.25 eV.", "bulk_HSE06_and_r2SCAN_edges_seconds_on_16_CPUs": 6, "structure_relaxed_by_PET_MAD": {"cell_angstrom": [[3.226, 4.562, 0.0], [-9.677, 9.124, 0.0], [0.0, 0.0, 30.513]], "elements": ["Li", "Li", "Li", "Li", "Li", "Li", "Li", "Li", "Li", "Li", "O", "O", "O", "O", "O", "Li", "Li", "Li", "Li", "Li", "O", "O", "O", "O", "O", "Li", "Li", "Li", "Li", "Li", "Li", "Li", "Li", "Li", "Li", "Li", "Li", "Li", "Li", "Li", "O", "O", "O", "O", "O", "Li", "Li", "Li", "Li", "Li", "Li", "Li", "Li", "Li", "Li", "O", "O", "O", "O", "O", "Li", "Li", "Li", "Li", "Li", "Li", "Li", "Li", "Li", "Li", "O", "O", "O", "O", "O", "Li", "Li", "Li", "Li", "Li", "O", "O", "O", "O", "O", "Li", "Li", "Li", "Li", "Li", "Cd", "Cd", "Cd", "Cd", "Cd", "Cd", "Cd", "Cd", "Cd", "Cd", "Cd", "Cd", "Cd", "Cd", "Cd", "Cd", "Cd", "Cd", "Cd", "Cd", "Cd", "Cd", "Cd", "Cd", "Cd", "Cd", "Cd", "Cd", "Cd", "Cd", "Cd", "Cd", "Cd", "Cd", "Cd", "Cd", "Cd", "Cd", "Cd", "Cd"], "positions_angstrom": [[-4.838, 10.15, 5.5], [-1.612, 5.588, 5.5], [-4.838, 5.588, 5.5], [-8.064, 10.15, 5.5], [1.613, 5.588, 5.5], [-8.065, 8.092, 5.501], [-1.613, 8.092, 5.501], [-4.839, 8.092, 5.501], [1.613, 3.53, 5.501], [-1.613, 3.53, 5.501], [-6.45, 9.121, 5.582], [-3.225, 4.559, 5.582], [-3.225, 9.121, 5.582], [-6.45, 13.683, 5.582], [0.001, 4.559, 5.582], [-6.452, 12.541, 7.095], [-3.227, 7.979, 7.095], [-6.452, 7.979, 7.095], [-0.001, 3.417, 7.095], [-3.227, 3.417, 7.095], [-4.839, 11.403, 7.055], [-1.613, 6.841, 7.055], [-4.839, 6.841, 7.055], [-8.064, 11.403, 7.055], [-1.613, 2.279, 7.055], [-6.451, 10.264, 7.096], [-3.225, 5.702, 7.096], [-3.225, 10.264, 7.096], [0.0, 1.14, 7.096], [0.0, 5.702, 7.096], [-4.839, 10.264, 8.714], [-1.613, 5.702, 8.714], [-4.839, 5.702, 8.714], [-8.064, 10.264, 8.714], [1.613, 5.702, 8.714], [-8.064, 7.983, 8.714], [-1.613, 7.983, 8.714], [-4.839, 7.983, 8.714], [1.613, 3.421, 8.714], [-1.613, 3.421, 8.714], [-6.452, 9.124, 8.714], [-3.226, 4.562, 8.714], [-3.226, 9.124, 8.714], [0.0, 0.0, 8.714], [-0.0, 4.562, 8.714], [-6.451, 12.542, 10.315], [-3.225, 7.983, 10.31], [-6.453, 7.982, 10.314], [-0.001, 3.419, 10.313], [-3.227, 3.42, 10.31], [-6.449, 10.265, 10.318], [-3.227, 5.705, 10.311], [-3.227, 10.267, 10.315], [-0.001, 1.141, 10.313], [-0.003, 5.704, 10.311], [-4.838, 11.406, 10.341], [-1.612, 6.843, 10.334], [-4.837, 6.845, 10.335], [1.613, 2.278, 10.342], [-1.612, 2.279, 10.336], [-4.836, 10.26, 11.936], [-1.62, 5.692, 11.918], [-4.839, 5.698, 11.926], [-8.064, 10.253, 11.93], [1.608, 5.689, 11.922], [-8.064, 7.995, 11.929], [-1.614, 7.997, 11.918], [-4.833, 7.998, 11.921], [1.609, 3.429, 11.925], [-1.618, 3.43, 11.922], [-6.45, 9.127, 12.008], [-3.226, 4.561, 11.999], [-3.224, 9.13, 12.004], [-9.679, 9.12, 12.006], [-0.002, 4.557, 12.0], [-6.454, 12.487, 13.562], [-3.221, 7.926, 13.552], [-6.441, 7.926, 13.551], [-0.008, 3.36, 13.558], [-3.235, 3.362, 13.551], [-4.836, 11.411, 13.488], [-1.615, 6.842, 13.458], [-4.834, 6.85, 13.473], [1.606, 2.275, 13.488], [-1.618, 2.273, 13.474], [-6.448, 10.328, 13.565], [-3.227, 5.768, 13.552], [-3.216, 10.33, 13.565], [-0.009, 1.199, 13.546], [-0.016, 5.763, 13.541], [-4.903, 20.477, 15.818], [-6.534, 18.219, 16.686], [-9.664, 18.239, 16.655], [-8.076, 20.53, 15.843], [-11.252, 20.582, 15.862], [-14.479, 20.592, 15.861], [-9.607, 22.843, 16.685], [-12.856, 22.852, 16.73], [-14.552, 25.053, 15.842], [-12.996, 27.34, 16.726], [-6.824, 15.958, 18.879], [-5.2, 18.236, 19.503], [-8.153, 18.665, 19.38], [-6.506, 20.917, 19.233], [-9.407, 21.385, 19.445], [-12.284, 21.877, 19.551], [-11.084, 19.156, 19.175], [-10.746, 24.22, 19.119], [-13.61, 24.701, 19.066], [-15.167, 22.376, 19.539], [-5.041, 19.859, 22.227], [-6.654, 17.578, 22.227], [-9.557, 18.034, 22.227], [-7.944, 20.315, 22.227], [-10.847, 20.772, 22.227], [-13.75, 21.228, 22.227], [-9.234, 23.052, 22.227], [-12.137, 23.509, 22.227], [-15.041, 23.965, 22.227], [-13.428, 26.246, 22.227], [-6.761, 15.906, 25.013], [-5.148, 18.186, 25.013], [-8.052, 18.643, 25.013], [-6.439, 20.924, 25.013], [-9.342, 21.38, 25.013], [-12.245, 21.836, 25.013], [-10.955, 19.099, 25.013], [-10.632, 24.117, 25.013], [-13.535, 24.573, 25.013], [-15.148, 22.292, 25.013]]}, "structure_relaxed_by_DFT": {"cell_angstrom": [[3.226, 4.562, 0.0], [-9.677, 9.124, 0.0], [0.0, 0.0, 30.513]], "elements": ["Li", "Li", "Li", "Li", "Li", "Li", "Li", "Li", "Li", "Li", "O", "O", "O", "O", "O", "Li", "Li", "Li", "Li", "Li", "O", "O", "O", "O", "O", "Li", "Li", "Li", "Li", "Li", "Li", "Li", "Li", "Li", "Li", "Li", "Li", "Li", "Li", "Li", "O", "O", "O", "O", "O", "Li", "Li", "Li", "Li", "Li", "Li", "Li", "Li", "Li", "Li", "O", "O", "O", "O", "O", "Li", "Li", "Li", "Li", "Li", "Li", "Li", "Li", "Li", "Li", "O", "O", "O", "O", "O", "Li", "Li", "Li", "Li", "Li", "O", "O", "O", "O", "O", "Li", "Li", "Li", "Li", "Li", "Cd", "Cd", "Cd", "Cd", "Cd", "Cd", "Cd", "Cd", "Cd", "Cd", "Cd", "Cd", "Cd", "Cd", "Cd", "Cd", "Cd", "Cd", "Cd", "Cd", "Cd", "Cd", "Cd", "Cd", "Cd", "Cd", "Cd", "Cd", "Cd", "Cd", "Cd", "Cd", "Cd", "Cd", "Cd", "Cd", "Cd", "Cd", "Cd", "Cd"], "positions_angstrom": [[-4.838, 10.15, 5.5], [-1.612, 5.588, 5.5], [-4.838, 5.588, 5.5], [-8.064, 10.15, 5.5], [1.613, 5.588, 5.5], [-8.065, 8.092, 5.501], [-1.613, 8.092, 5.501], [-4.839, 8.092, 5.501], [1.613, 3.53, 5.501], [-1.613, 3.53, 5.501], [-6.45, 9.121, 5.582], [-3.225, 4.559, 5.582], [-3.225, 9.121, 5.582], [-6.45, 13.683, 5.582], [0.001, 4.559, 5.582], [-6.452, 12.541, 7.095], [-3.227, 7.979, 7.095], [-6.452, 7.979, 7.095], [-0.001, 3.417, 7.095], [-3.227, 3.417, 7.095], [-4.839, 11.403, 7.055], [-1.613, 6.841, 7.055], [-4.839, 6.841, 7.055], [-8.064, 11.403, 7.055], [-1.613, 2.279, 7.055], [-6.451, 10.264, 7.096], [-3.225, 5.702, 7.096], [-3.225, 10.264, 7.096], [0.0, 1.14, 7.096], [0.0, 5.702, 7.096], [-4.839, 10.264, 8.714], [-1.613, 5.702, 8.714], [-4.839, 5.702, 8.714], [-8.064, 10.264, 8.714], [1.613, 5.702, 8.714], [-8.064, 7.983, 8.714], [-1.613, 7.983, 8.714], [-4.839, 7.983, 8.714], [1.613, 3.421, 8.714], [-1.613, 3.421, 8.714], [-6.452, 9.124, 8.714], [-3.226, 4.562, 8.714], [-3.226, 9.124, 8.714], [0.0, 0.0, 8.714], [0.0, 4.562, 8.714], [-6.451, 12.544, 10.333], [-3.226, 7.984, 10.323], [-6.452, 7.985, 10.331], [0.002, 3.418, 10.328], [-3.226, 3.42, 10.323], [-6.446, 10.269, 10.334], [-3.231, 5.706, 10.324], [-3.226, 10.27, 10.331], [0.005, 1.142, 10.33], [-0.003, 5.704, 10.322], [-4.837, 11.41, 10.324], [-1.615, 6.844, 10.31], [-4.839, 6.848, 10.315], [1.614, 2.28, 10.323], [-1.614, 2.278, 10.313], [-4.829, 10.269, 11.954], [-1.623, 5.693, 11.922], [-4.841, 5.703, 11.938], [-8.054, 10.256, 11.949], [1.605, 5.688, 11.922], [-8.065, 8.0, 11.949], [-1.613, 7.996, 11.923], [-4.83, 8.003, 11.932], [1.612, 3.426, 11.946], [-1.618, 3.428, 11.928], [-6.444, 9.136, 11.997], [-3.229, 4.563, 11.98], [-3.222, 9.135, 11.989], [-9.68, 9.123, 11.994], [-0.006, 4.555, 11.983], [-6.453, 12.493, 13.602], [-3.213, 7.93, 13.555], [-6.428, 7.935, 13.56], [-0.017, 3.361, 13.58], [-3.236, 3.363, 13.557], [-4.827, 11.427, 13.477], [-1.615, 6.841, 13.43], [-4.826, 6.856, 13.448], [1.606, 2.277, 13.47], [-1.627, 2.273, 13.434], [-6.431, 10.333, 13.61], [-3.226, 5.767, 13.569], [-3.212, 10.336, 13.606], [-0.02, 1.198, 13.553], [-0.018, 5.76, 13.541], [-4.956, 20.468, 15.813], [-6.561, 18.169, 16.607], [-9.674, 18.256, 16.578], [-8.068, 20.543, 15.837], [-11.2, 20.65, 15.864], [-14.388, 20.733, 15.894], [-9.562, 22.915, 16.594], [-12.725, 22.985, 16.665], [-14.615, 24.986, 15.842], [-13.092, 27.326, 16.649], [-6.78, 15.947, 19.009], [-5.149, 18.222, 19.283], [-8.105, 18.675, 19.177], [-6.46, 20.931, 19.272], [-9.372, 21.353, 19.297], [-12.253, 21.804, 19.366], [-11.044, 19.113, 19.104], [-10.72, 24.141, 19.099], [-13.575, 24.639, 19.151], [-15.117, 22.313, 19.308], [-5.059, 19.855, 21.94], [-6.672, 17.574, 21.94], [-9.575, 18.03, 21.94], [-7.963, 20.311, 21.94], [-10.866, 20.768, 21.94], [-13.769, 21.224, 21.94], [-9.253, 23.048, 21.94], [-12.156, 23.505, 21.94], [-15.059, 23.961, 21.94], [-13.446, 26.242, 21.94], [-6.78, 15.901, 24.725], [-5.167, 18.182, 24.725], [-8.07, 18.639, 24.725], [-6.457, 20.92, 24.725], [-9.36, 21.376, 24.725], [-12.264, 21.832, 24.725], [-10.973, 19.095, 24.725], [-10.651, 24.113, 24.725], [-13.554, 24.569, 24.725], [-15.167, 22.288, 24.725]]}, "notes_on_the_results": {"warnings": ["The first layer's atoms have moved sideways against one another by 0.6 Å in rms, so that layer has turned or rearranged under the rest of the film, and the results are for that structure. In PET-MAD this placing takes 0.57 J/m² to part, against a median of 0.57 for all 16."]}, "run_times": ["search of a film's placings with PET-MAD (130 atoms): 194 s on 16 vCPUs (AMD EPYC).", "r²SCAN+rVV10 relaxation of a slab, 5 runs (40 to 130 atoms): 73 to 821 s each on 16 vCPUs (AMD EPYC, Intel Xeon).", "r²SCAN+rVV10 levels of a slab (130 atoms): 106 s on 16 vCPUs (Intel Xeon)."]}